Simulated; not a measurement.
{"formula": "La4RhPtBr2", "space_group": "P2/m", "property": "optical response and colour of a metal", "method": {"name": "r²SCAN+rVV10", "program": "dft", "known_error": "In our tests on 21 metals, its reflectance near 633 nm missed the measured one by 4 percentage points in the median, but by 19 to 28 in copper, TiN and AuAl₂, and in an earlier test by 38 in VN."}, "notes": ["The spectrum is that of independent particles, without local fields or spin–orbit coupling. The free electrons' damping isn't calculated, but taken as 0.1 eV. The transitions between bands are smeared by 0.1 eV, and their lifetimes, which would smooth peaks and dips, are left out.", "A reflectance is a flat surface's at normal incidence, and the colour is that of its mirror reflection in daylight. They and ε are means over polarisations. The film is free-standing and has that mean ε, and the sunlight is AM1.5G. The sphere is far smaller than the wavelength, and a value for a range is a mean over photon energy. The dip is the lowest clear local minimum from 390 to 750 nm, and its place is only rough.", "r²SCAN+rVV10 misplaces the f levels of La, so the transitions from or to them are unreliable.", "The lowest plasmon is taken as the first energy at which ε₁ rises through zero with an ε₂ under 2, or under 5 if that zero is sharp. The strongest peak of energy loss can lie far higher. Over 8 eV ε₁ often grazes zero, so the plasmon can be many eV wide, and another zero could have counted. Its energy hasn't been tested against measurement."], "values": {"unscreened_plasma_energy_of_free_electrons_eV": 2.45, "least_unscreened_plasma_energy_over_polarisations_eV": 1.01, "polarisation_of_plasmon_and_onset": "in the direction in which the crystal conducts best", "lowest_plasmon_eV": 10.47, "interband_onset_eV": null, "reflectance_percent": {"450 nm": 32, "550 nm": 30, "633 nm": 30, "650 nm": 33}, "permittivity_at_633_nm": {"ε1": 2.1, "ε2": 6.4}, "dip_in_reflectance": {"wavelength_nm": 600, "reflectance_percent": 28}, "interband_ε2": {"0.5 eV": 27, "0.75 eV": 24, "1 eV": 18, "1.25 eV": 11, "1.5 eV": 13, "2 eV": 6.1, "3 eV": 7.8, "5 eV": 6.8}, "colour_CIELAB": {"L*": 61, "a*": 2, "b*": -3, "C*": 3}, "sunlight_absorbed_by_an_opaque_piece_percent": 58, "daylight_through_a_10_nm_film_percent": 52, "width_of_hyperbolic_range_eV": 0.0, "absorption_of_a_small_sphere_in_water_um2_per_um3": {"400 to 700 nm": 18, "700 to 1350 nm": 9.4}, "mean_interband_ε2_from_800_to_2500_nm": 18}, "structure": {"cell": {"a": 7.247, "b": 4.222, "c": 8.163, "beta": 107.04}, "sites": [["La", "2m", 0.2592, 0, 0.8008], ["La", "2n", 0.2308, 0.5, 0.1997], ["Rh", "1a", 0, 0, 0], ["Pt", "1e", 0.5, 0.5, 0], ["Br", "1f", 0, 0.5, 0.5], ["Br", "1g", 0.5, 0, 0.5]], "relaxed_in": "r²SCAN+rVV10", "starting_structure": "a calculated one from the Alexandria database"}, "ground_state": {"method": "r²SCAN+rVV10", "program": "dft", "energy_above_hull_meV_per_atom": 0, "magnetic_order": "none"}, "notes_on_the_results": {"notes": ["The free electrons' plasma energy is 2.45 eV (3.1 along b, 2.7 along a and 1.0 perpendicular to the ab plane). The plasmon is given for light polarised in the direction in which the crystal conducts best. That polarisation's ε₁ first rises through zero at 1.84 eV, but with an ε₂ of 6.4 that is too damped to count as a plasmon. The lowest zero that is sharp, or has little loss, is the plasmon at 10.47 eV.", "Up to 8 eV, the mean ε₂ of the transitions between bands has local peaks of 9.1 at 4.7 eV and 6.4 at 6.0 eV. For light polarised in the direction in which the crystal conducts best, the ε₂ of the transitions between bands is already over 1 at 0.3 eV, the lowest energy that is looked at, so no onset is given. A clear window, in which it stays under 1 just above the plasmon, is looked for only where the plasmon lies under 5 eV.", "Between 0.5 and 5 eV, a small sphere of it in water absorbs with its most prominent peak at 1.84 eV, where its cross-section for each volume is 21 μm² per μm³ and ε is −0.69 + 6.2i for the polarisation that absorbs most. By 5 eV that cross-section has risen further, to 70. The sphere's plasmon needs ε₁ near −3.5 and a small ε₂.", "From 0.35 eV to 1.88 eV, ε₁ is negative for one polarisation and positive for another, and that is the widest of several such stretches. But to count as hyperbolic it has to be larger in size than ε₂ in both, and no such range is 0.05 eV wide. Within that stretch it comes nearest at 0.39 eV, where ε is −50 + 57i along b and 4.1 + 3.9i perpendicular to the ab plane."]}, "run_times": {"this_property": ["r²SCAN+rVV10 single point with independent-particle optics (8 atoms, 240 k-points, 120-point k-mesh for the optics, 171 bands, k·p interpolation between the k-points): 57 s on 16 vCPUs (Intel Xeon)."]}}